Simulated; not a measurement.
{"material": "amorphous BDyO₃ on GaN", "family": "amorphous insulators on GaN and silicon carbide", "design": {"channel": "GaN", "host": "Dy", "guest": "B", "share": 0.5, "nitrogen": 0}, "what": "one periodic stack of amorphous BDyO₃ and GaN(0001), with two interfaces", "formula": "Dy23Ga120B23H18N120O78", "method": "Quenched from the melt with the learned potential PET-MAD, and partly relaxed in r²SCAN (our DFT code) with the channel's inner planes held. The barriers use this stack's line-up, HSE06 edges for the channel, and dielectric-dependent PBE0 edges for the vibrating glass. The channel is two mirrored halves, whose backs are capped with hydrogen and face each other across a gap.", "check_against_measurements": {"summary": "Barriers for holes were compared with 18 photoemission values from three groups, mostly of simple oxides on GaN. A change of insulator within one group's values was 0.63 eV off, against 1.03 eV for predicting no change, but among the metal oxides alone it was hardly better than predicting no change. Barriers for electrons failed the same check (1.6 eV off, no better than no change), and oxynitrides, the interface's own dipole and the other properties are unchecked.", "properties": {"barrier for holes": {"bar": "missed, with an error in a change of 0.63 eV, where 0.5 was allowed and predicting no change gives 1.03", "least_change_taken_as_resolved": "0.65 eV"}}, "failed": {"barrier for electrons": "an error in a change of 1.63 eV, against a bar of 0.50 and 1.60 for predicting no change"}}, "known_limit": "Against 12 measured cases on GaN and SiC, ten of this method's conduction edges were within about 0.8 eV, as often high as low. MgO's was about 3 eV too low, and that of an oxide of Al and Ti 1.5 eV too high. So a change in the barrier for electrons between insulators was no better than predicting none. Where our DFT code holds a lanthanide's 4f shell in the core, it uses pslibrary's PAW files with an added f projector. That projector was set by agreement with VASP, so a repeat in VASP isn't wholly independent.", "caveats": ["The learned potential treated Dy as Y. DFT has Dy with its 4f shell in the core, so the edges leave out any 4f levels.", "By our own rule, a cell is partly crystallised if its cations' strongest Bragg peak is over half a perfect crystal's. Glassy ones have 0.15 to 0.4 of it, and some lie between.", "The hybrid's gaps of these glasses can miss those of real films by about 2 eV either way. Silica's is 9.9 eV against a measured 8.9 (Afanas'ev and Stesmans, 2000), and MgO's barriers on GaN are 2.3 eV for holes and 0.1 for electrons, against a measured 1.2 and 2.8 (Supardan and colleagues, 2019)."], "quench_ps": 13.8, "partly_crystallised": false, "strongest_bragg_peak_of_the_cations": 0.208, "barriers_ev": {"electrons": 2.166, "holes": 1.866}, "r2scan_gap_at_one_k_point_ev": 2.033, "largest_force_left_ev_angstrom": 0.309, "structure_from_learned_potential": {"lattice_angstrom": [[9.567, 5.524, 0.0], [-9.567, 5.524, 0.0], [0.0, 0.0, 45.489]], "sites_fractional": [["Ga", 0.9977, 0.5042, 0.6149], ["Ga", 0.1636, 0.8383, 0.6166], ["Ga", 0.0008, 0.9989, 0.6141], ["Ga", 0.1633, 0.3316, 0.614], ["Ga", 0.3297, 0.6664, 0.6183], ["Ga", 0.333, 0.1671, 0.6199], ["Ga", 0.4958, 0.4961, 0.6176], ["Ga", 0.6695, 0.8287, 0.6196], ["Ga", 0.5006, 0.9978, 0.6196], ["Ga", 0.6637, 0.3291, 0.6207], ["Ga", 0.831, 0.6622, 0.6141], ["Ga", 0.8353, 0.1676, 0.6139], ["N", 0.1654, 0.6715, 0.6029], ["N", 0.3351, 0.0002, 0.604], ["N", 0.1676, 0.1665, 0.6021], ["N", 0.3307, 0.4999, 0.6028], ["N", 0.5022, 0.8314, 0.605], ["N", 0.5005, 0.3316, 0.6039], ["N", 0.6637, 0.663, 0.6028], ["N", 0.8319, 0.9978, 0.6026], ["N", 0.6651, 0.1645, 0.6039], ["N", 0.8264, 0.4928, 0.6019], ["N", 0.9965, 0.8305, 0.6012], ["N", 0.9994, 0.338, 0.6014], ["Ga", 0.1671, 0.6678, 0.5599], ["Ga", 0.3342, 0.0006, 0.5608], ["Ga", 0.1681, 0.1668, 0.5595], ["Ga", 0.3339, 0.5008, 0.5599], ["Ga", 0.5007, 0.8335, 0.5612], ["Ga", 0.5005, 0.333, 0.5609], ["Ga", 0.6656, 0.6663, 0.56], ["Ga", 0.8324, 0.9986, 0.5596], ["Ga", 0.6653, 0.1668, 0.5605], ["Ga", 0.8313, 0.4978, 0.5595], ["Ga", 0.9999, 0.8326, 0.5589], ["Ga", 0.0001, 0.3343, 0.5588], ["N", 0.0, 0.5, 0.5456], ["N", 0.1667, 0.8333, 0.5456], ["N", 0.0, 0.0, 0.5456], ["N", 0.1667, 0.3333, 0.5456], ["N", 0.3333, 0.6667, 0.5456], ["N", 0.3333, 0.1667, 0.5456], ["N", 0.5, 0.5, 0.5456], ["N", 0.6667, 0.8333, 0.5456], ["N", 0.5, 0.0, 0.5456], ["N", 0.6667, 0.3333, 0.5456], ["N", 0.8333, 0.6667, 0.5456], ["N", 0.8333, 0.1667, 0.5456], ["Ga", 0.0, 0.5, 0.5026], ["Ga", 0.1667, 0.8333, 0.5026], ["Ga", 0.0, 0.0, 0.5026], ["Ga", 0.1667, 0.3333, 0.5026], ["Ga", 0.3333, 0.6667, 0.5026], ["Ga", 0.3333, 0.1667, 0.5026], ["Ga", 0.5, 0.5, 0.5026], ["Ga", 0.6667, 0.8333, 0.5026], ["Ga", 0.5, 0.0, 0.5026], ["Ga", 0.6667, 0.3333, 0.5026], ["Ga", 0.8333, 0.6667, 0.5026], ["Ga", 0.8333, 0.1667, 0.5026], ["N", 0.1667, 0.6667, 0.4885], ["N", 0.3333, 1.0, 0.4885], ["N", 0.1667, 0.1667, 0.4885], ["N", 0.3333, 0.5, 0.4885], ["N", 0.5, 0.8333, 0.4885], ["N", 0.5, 0.3333, 0.4885], ["N", 0.6667, 0.6667, 0.4885], ["N", 0.8333, 1.0, 0.4885], ["N", 0.6667, 0.1667, 0.4885], ["N", 0.8333, 0.5, 0.4885], ["N", 0.0, 0.8333, 0.4885], ["N", 1.0, 0.3333, 0.4885], ["Ga", 0.1667, 0.6667, 0.4455], ["Ga", 0.3333, 1.0, 0.4455], ["Ga", 0.1667, 0.1667, 0.4455], ["Ga", 0.3333, 0.5, 0.4455], ["Ga", 0.5, 0.8333, 0.4455], ["Ga", 0.5, 0.3333, 0.4455], ["Ga", 0.6667, 0.6667, 0.4455], ["Ga", 0.8333, 1.0, 0.4455], ["Ga", 0.6667, 0.1667, 0.4455], ["Ga", 0.8333, 0.5, 0.4455], ["Ga", 0.0, 0.8333, 0.4455], ["Ga", 1.0, 0.3333, 0.4455], ["N", 0.0, 0.5, 0.4314], ["N", 0.1667, 0.8333, 0.4314], ["N", 0.0, 0.0, 0.4314], ["N", 0.1667, 0.3333, 0.4314], ["N", 0.3333, 0.6667, 0.4314], ["N", 0.3333, 0.1667, 0.4314], ["N", 0.5, 0.5, 0.4314], ["N", 0.6667, 0.8333, 0.4314], ["N", 0.5, 0.0, 0.4314], ["N", 0.6667, 0.3333, 0.4314], ["N", 0.8333, 0.6667, 0.4314], ["N", 0.8333, 0.1667, 0.4314], ["Ga", 0.0, 0.5, 0.3884], ["Ga", 0.1667, 0.8333, 0.3884], ["Ga", 0.0, 0.0, 0.3884], ["Ga", 0.1667, 0.3333, 0.3884], ["Ga", 0.3333, 0.6667, 0.3884], ["Ga", 0.3333, 0.1667, 0.3884], ["Ga", 0.5, 0.5, 0.3884], ["Ga", 0.6667, 0.8333, 0.3884], ["Ga", 0.5, 0.0, 0.3884], ["Ga", 0.6667, 0.3333, 0.3884], ["Ga", 0.8333, 0.6667, 0.3884], ["Ga", 0.8333, 0.1667, 0.3884], ["N", 0.1667, 0.6667, 0.3743], ["N", 0.3333, 1.0, 0.3743], ["N", 0.1667, 0.1667, 0.3743], ["N", 0.3333, 0.5, 0.3743], ["N", 0.5, 0.8333, 0.3743], ["N", 0.5, 0.3333, 0.3743], ["N", 0.6667, 0.6667, 0.3743], ["N", 0.8333, 1.0, 0.3743], ["N", 0.6667, 0.1667, 0.3743], ["N", 0.8333, 0.5, 0.3743], ["N", 0.0, 0.8333, 0.3743], ["N", 1.0, 0.3333, 0.3743], ["H", 0.3333, 1.0, 0.3519], ["H", 0.1667, 0.1667, 0.3519], ["H", 0.3333, 0.5, 0.3519], ["H", 0.5, 0.8333, 0.3519], ["H", 0.6667, 0.6667, 0.3519], ["H", 0.6667, 0.1667, 0.3519], ["H", 0.8333, 0.5, 0.3519], ["H", 0.0, 0.8333, 0.3519], ["H", 1.0, 0.3333, 0.3519], ["Ga", 0.0046, 0.4967, 0.0009], ["Ga", 0.1689, 0.8399, 0.0002], ["Ga", 0.007, 0.0088, 0.0019], ["Ga", 0.1661, 0.3355, 0.001], ["Ga", 0.3452, 0.6718, 0.9987], ["Ga", 0.341, 0.1768, 0.0013], ["Ga", 0.5044, 0.4991, 0.0006], ["Ga", 0.6682, 0.8346, 0.0013], ["Ga", 0.5004, 0.0022, 0.9987], ["Ga", 0.6742, 0.3379, 0.9981], ["Ga", 0.8445, 0.6748, 0.0018], ["Ga", 0.8313, 0.1617, 0.0003], ["N", 0.1737, 0.6705, 0.0116], ["N", 0.3349, 0.0051, 0.0136], ["N", 0.1741, 0.1753, 0.0153], ["N", 0.337, 0.5033, 0.0137], ["N", 0.5034, 0.8378, 0.0144], ["N", 0.5103, 0.3376, 0.0149], ["N", 0.6717, 0.6672, 0.0136], ["N", 0.8346, 0.9972, 0.0153], ["N", 0.6662, 0.1686, 0.0137], ["N", 0.841, 0.5046, 0.0137], ["N", 0.0064, 0.8408, 0.0157], ["N", 0.9976, 0.3295, 0.0152], ["Ga", 0.1681, 0.6675, 0.0563], ["Ga", 0.334, 0.0009, 0.0568], ["Ga", 0.1678, 0.168, 0.0576], ["Ga", 0.3338, 0.5006, 0.0568], ["Ga", 0.5003, 0.8343, 0.0571], ["Ga", 0.502, 0.3339, 0.0572], ["Ga", 0.6673, 0.6666, 0.057], ["Ga", 0.8334, 0.9998, 0.0575], ["Ga", 0.6663, 0.167, 0.0564], ["Ga", 0.8336, 0.4996, 0.0569], ["Ga", 0.0011, 0.8345, 0.0578], ["Ga", 0.9992, 0.3321, 0.0575], ["N", 0.0, 0.5, 0.0712], ["N", 0.1667, 0.8333, 0.0712], ["N", 0.0, 0.0, 0.0712], ["N", 0.1667, 0.3333, 0.0712], ["N", 0.3333, 0.6667, 0.0712], ["N", 0.3333, 0.1667, 0.0712], ["N", 0.5, 0.5, 0.0712], ["N", 0.6667, 0.8333, 0.0712], ["N", 0.5, 0.0, 0.0712], ["N", 0.6667, 0.3333, 0.0712], ["N", 0.8333, 0.6667, 0.0712], ["N", 0.8333, 0.1667, 0.0712], ["Ga", 0.0, 0.5, 0.1142], ["Ga", 0.1667, 0.8333, 0.1142], ["Ga", 0.0, 0.0, 0.1142], ["Ga", 0.1667, 0.3333, 0.1142], ["Ga", 0.3333, 0.6667, 0.1142], ["Ga", 0.3333, 0.1667, 0.1142], ["Ga", 0.5, 0.5, 0.1142], ["Ga", 0.6667, 0.8333, 0.1142], ["Ga", 0.5, 0.0, 0.1142], ["Ga", 0.6667, 0.3333, 0.1142], ["Ga", 0.8333, 0.6667, 0.1142], ["Ga", 0.8333, 0.1667, 0.1142], ["N", 0.1667, 0.6667, 0.1283], ["N", 0.3333, 1.0, 0.1283], ["N", 0.1667, 0.1667, 0.1283], ["N", 0.3333, 0.5, 0.1283], ["N", 0.5, 0.8333, 0.1283], ["N", 0.5, 0.3333, 0.1283], ["N", 0.6667, 0.6667, 0.1283], ["N", 0.8333, 1.0, 0.1283], ["N", 0.6667, 0.1667, 0.1283], ["N", 0.8333, 0.5, 0.1283], ["N", 0.0, 0.8333, 0.1283], ["N", 1.0, 0.3333, 0.1283], ["Ga", 0.1667, 0.6667, 0.1713], ["Ga", 0.3333, 1.0, 0.1713], ["Ga", 0.1667, 0.1667, 0.1713], ["Ga", 0.3333, 0.5, 0.1713], ["Ga", 0.5, 0.8333, 0.1713], ["Ga", 0.5, 0.3333, 0.1713], ["Ga", 0.6667, 0.6667, 0.1713], ["Ga", 0.8333, 1.0, 0.1713], ["Ga", 0.6667, 0.1667, 0.1713], ["Ga", 0.8333, 0.5, 0.1713], ["Ga", 0.0, 0.8333, 0.1713], ["Ga", 1.0, 0.3333, 0.1713], ["N", 0.0, 0.5, 0.1854], ["N", 0.1667, 0.8333, 0.1854], ["N", 0.0, 0.0, 0.1854], ["N", 0.1667, 0.3333, 0.1854], ["N", 0.3333, 0.6667, 0.1854], ["N", 0.3333, 0.1667, 0.1854], ["N", 0.5, 0.5, 0.1854], ["N", 0.6667, 0.8333, 0.1854], ["N", 0.5, 0.0, 0.1854], ["N", 0.6667, 0.3333, 0.1854], ["N", 0.8333, 0.6667, 0.1854], ["N", 0.8333, 0.1667, 0.1854], ["Ga", 0.0, 0.5, 0.2284], ["Ga", 0.1667, 0.8333, 0.2284], ["Ga", 0.0, 0.0, 0.2284], ["Ga", 0.1667, 0.3333, 0.2284], ["Ga", 0.3333, 0.6667, 0.2284], ["Ga", 0.3333, 0.1667, 0.2284], ["Ga", 0.5, 0.5, 0.2284], ["Ga", 0.6667, 0.8333, 0.2284], ["Ga", 0.5, 0.0, 0.2284], ["Ga", 0.6667, 0.3333, 0.2284], ["Ga", 0.8333, 0.6667, 0.2284], ["Ga", 0.8333, 0.1667, 0.2284], ["N", 0.1667, 0.6667, 0.2424], ["N", 0.3333, 1.0, 0.2424], ["N", 0.1667, 0.1667, 0.2424], ["N", 0.3333, 0.5, 0.2424], ["N", 0.5, 0.8333, 0.2424], ["N", 0.5, 0.3333, 0.2424], ["N", 0.6667, 0.6667, 0.2424], ["N", 0.8333, 1.0, 0.2424], ["N", 0.6667, 0.1667, 0.2424], ["N", 0.8333, 0.5, 0.2424], ["N", 0.0, 0.8333, 0.2424], ["N", 1.0, 0.3333, 0.2424], ["H", 0.3333, 1.0, 0.2649], ["H", 0.1667, 0.1667, 0.2649], ["H", 0.3333, 0.5, 0.2649], ["H", 0.5, 0.8333, 0.2649], ["H", 0.6667, 0.6667, 0.2649], ["H", 0.6667, 0.1667, 0.2649], ["H", 0.8333, 0.5, 0.2649], ["H", 0.0, 0.8333, 0.2649], ["H", 1.0, 0.3333, 0.2649], ["O", 0.8412, 0.7381, 0.8384], ["O", 0.7229, 0.348, 0.7743], ["O", 0.2671, 0.9885, 0.9019], ["B", 0.624, 0.7214, 0.8932], ["O", 0.901, 0.7025, 0.9617], ["Dy", 0.8364, 0.3286, 0.6908], ["O", 0.1489, 0.3524, 0.9609], ["O", 0.887, 0.5557, 0.6983], ["O", 0.8372, 0.6407, 0.6549], ["O", 0.7473, 0.4469, 0.8204], ["B", 0.5257, 0.9507, 0.6859], ["O", 0.347, 0.3424, 0.9198], ["O", 0.3512, 0.2237, 0.9615], ["O", 0.0923, 0.6469, 0.9147], ["O", 0.0901, 0.1273, 0.7452], ["B", 0.6659, 0.3245, 0.8359], ["O", 0.0138, 0.4635, 0.8487], ["O", 0.6534, 0.9861, 0.6988], ["O", 0.557, 0.6364, 0.8697], ["O", 0.4905, 0.0214, 0.8991], ["O", 0.724, 0.2943, 0.859], ["O", 0.1643, 0.3715, 0.8538], ["O", 0.4836, 0.4999, 0.6577], ["B", 0.4494, 0.2622, 0.8543], ["O", 0.8004, 0.1167, 0.962], ["O", 0.0295, 0.1044, 0.8979], ["O", 0.013, 0.9905, 0.6547], ["Dy", 0.3464, 0.4822, 0.8854], ["B", 0.1929, 0.262, 0.7386], ["Dy", 0.9685, 0.6417, 0.8385], ["B", 0.0841, 0.4072, 0.8353], ["Dy", 0.6593, 0.619, 0.6858], ["O", 0.977, 0.5208, 0.6558], ["Dy", 0.4704, 0.2327, 0.6942], ["O", 0.4058, 0.354, 0.8513], ["B", 0.1581, 0.5783, 0.9059], ["O", 0.7714, 0.0786, 0.9054], ["O", 0.1526, 0.8573, 0.9588], ["Dy", 0.9647, 0.2063, 0.7695], ["Dy", 0.8422, 0.9689, 0.9321], ["O", 0.4739, 0.9887, 0.9589], ["Dy", 0.9417, 0.2338, 0.8821], ["O", 0.8283, 0.3423, 0.9048], ["O", 0.9171, 0.832, 0.7662], ["Dy", 0.1231, 0.5681, 0.7558], ["Dy", 0.1477, 0.946, 0.744], ["B", 0.091, 0.4174, 0.9471], ["B", 0.4012, 0.0661, 0.8918], ["B", 0.7781, 0.0288, 0.8256], ["O", 0.3325, 0.1683, 0.6589], ["Dy", 0.3032, 0.4918, 0.6847], ["O", 0.1337, 0.8534, 0.6577], ["O", 0.2976, 0.6537, 0.6577], ["O", 0.8893, 0.0889, 0.8442], ["B", 0.1716, 0.9851, 0.8176], ["O", 0.7046, 0.3537, 0.958], ["O", 0.2006, 0.36, 0.7598], ["B", 0.4251, 0.642, 0.7874], ["O", 0.7604, 0.8063, 0.7234], ["O", 0.0728, 0.3646, 0.8065], ["O", 0.0426, 0.9134, 0.6998], ["B", 0.684, 0.0365, 0.7792], ["O", 0.944, 0.5545, 0.7902], ["O", 0.0233, 0.033, 0.9627], ["B", 0.8125, 0.4532, 0.7931], ["O", 0.1407, 0.0887, 0.8257], ["O", 0.6459, 0.8023, 0.9603], ["O", 0.2846, 0.6484, 0.8934], ["B", 0.7972, 0.3947, 0.8804], ["B", 0.0697, 0.9224, 0.6705], ["B", 0.8979, 0.5743, 0.669], ["O", 0.3455, 0.6771, 0.7709], ["O", 0.5252, 0.686, 0.917], ["Dy", 0.266, 0.3246, 0.8114], ["O", 0.6849, 0.8927, 0.8253], ["Dy", 0.9646, 0.9408, 0.8603], ["O", 0.4116, 0.8674, 0.7035], ["O", 0.7694, 0.1172, 0.8037], ["O", 0.5513, 0.0029, 0.7753], ["Dy", 0.3216, 0.8412, 0.9259], ["O", 0.5592, 0.68, 0.7758], ["O", 0.7586, 0.0093, 0.7588], ["O", 0.9878, 0.2274, 0.6979], ["O", 0.3922, 0.5665, 0.8129], ["O", 0.2456, 0.9983, 0.7923], ["O", 0.5838, 0.4415, 0.7154], ["Dy", 0.4638, 0.4713, 0.7466], ["O", 0.6754, 0.251, 0.7265], ["Dy", 0.8701, 0.5294, 0.9311], ["O", 0.0146, 0.4721, 0.9598], ["Dy", 0.8496, 0.9844, 0.6877], ["O", 0.8263, 0.5283, 0.8806], ["B", 0.0179, 0.8137, 0.9471], ["O", 0.9983, 0.8588, 0.9214], ["O", 0.4404, 0.1954, 0.8798], ["B", 0.5207, 0.722, 0.946], ["Dy", 0.5377, 0.8288, 0.7375], ["O", 0.6718, 0.3177, 0.6616], ["O", 0.1629, 0.5359, 0.7114], ["O", 0.8777, 0.1814, 0.6544], ["O", 0.3632, 0.1007, 0.7342], ["B", 0.7679, 0.3157, 0.7479], ["B", 0.8377, 0.8197, 0.7456], ["O", 0.2901, 0.3116, 0.7168], ["Dy", 0.6371, 0.6838, 0.8242], ["O", 0.4269, 0.3286, 0.7832], ["B", 0.0092, 0.2461, 0.6684], ["O", 0.4848, 0.6321, 0.7134], ["O", 0.7581, 0.819, 0.8941], ["Dy", 0.4617, 0.1523, 0.7756], ["O", 0.5107, 0.004, 0.6601], ["O", 0.1498, 0.7546, 0.7375], ["O", 0.3911, 0.6921, 0.9573], ["O", 0.9054, 0.3474, 0.7462], ["O", 0.5259, 0.2418, 0.8308], ["O", 0.1133, 0.4366, 0.9158], ["B", 0.4005, 0.3548, 0.9474], ["O", 0.4892, 0.4783, 0.9605], ["Dy", 0.6636, 0.1507, 0.933], ["Dy", 0.1811, 0.0994, 0.9274], ["Dy", 0.1883, 0.7225, 0.6904], ["O", 0.1206, 0.8718, 0.8367], ["O", 0.1343, 0.3211, 0.6551], ["O", 0.7084, 0.8201, 0.6588]]}, "structure_after_r2scan": {"lattice_angstrom": [[9.567, 5.524, 0.0], [-9.567, 5.524, 0.0], [0.0, 0.0, 45.489]], "sites_fractional": [["Ga", 0.9979, 0.5052, 0.6146], ["Ga", 0.1634, 0.8384, 0.6163], ["Ga", 0.0007, 0.9989, 0.614], ["Ga", 0.1628, 0.3305, 0.613], ["Ga", 0.3284, 0.6652, 0.6184], ["Ga", 0.3356, 0.1685, 0.6198], ["Ga", 0.4949, 0.4965, 0.6168], ["Ga", 0.6699, 0.8287, 0.6193], ["Ga", 0.5001, 0.9977, 0.6198], ["Ga", 0.6674, 0.3301, 0.6207], ["Ga", 0.8296, 0.6618, 0.6136], ["Ga", 0.834, 0.1667, 0.6138], ["N", 0.1657, 0.6721, 0.6027], ["N", 0.3352, 0.0002, 0.6041], ["N", 0.1687, 0.1658, 0.602], ["N", 0.3294, 0.4998, 0.6024], ["N", 0.5014, 0.8311, 0.6053], ["N", 0.503, 0.333, 0.6039], ["N", 0.663, 0.6632, 0.6023], ["N", 0.8323, 0.9977, 0.6023], ["N", 0.6642, 0.1634, 0.6038], ["N", 0.8276, 0.4939, 0.6015], ["N", 0.9961, 0.8304, 0.6012], ["N", 0.9984, 0.338, 0.6013], ["Ga", 0.1672, 0.668, 0.5598], ["Ga", 0.3344, 0.0007, 0.5608], ["Ga", 0.1683, 0.1665, 0.5594], ["Ga", 0.3337, 0.501, 0.5597], ["Ga", 0.5006, 0.8336, 0.5613], ["Ga", 0.501, 0.3332, 0.561], ["Ga", 0.6656, 0.6664, 0.5598], ["Ga", 0.8324, 0.9987, 0.5595], ["Ga", 0.665, 0.1666, 0.5605], ["Ga", 0.8314, 0.4979, 0.5594], ["Ga", 0.9999, 0.8327, 0.5588], ["Ga", 0.9998, 0.3344, 0.5588], ["N", 0.0, 0.5, 0.5456], ["N", 0.1667, 0.8333, 0.5456], ["N", 0.0, 0.0, 0.5456], ["N", 0.1667, 0.3333, 0.5456], ["N", 0.3333, 0.6667, 0.5456], ["N", 0.3333, 0.1667, 0.5456], ["N", 0.5, 0.5, 0.5456], ["N", 0.6667, 0.8333, 0.5456], ["N", 0.5, 0.0, 0.5456], ["N", 0.6667, 0.3333, 0.5456], ["N", 0.8333, 0.6667, 0.5456], ["N", 0.8333, 0.1667, 0.5456], ["Ga", 0.0, 0.5, 0.5026], ["Ga", 0.1667, 0.8333, 0.5026], ["Ga", 0.0, 0.0, 0.5026], ["Ga", 0.1667, 0.3333, 0.5026], ["Ga", 0.3333, 0.6667, 0.5026], ["Ga", 0.3333, 0.1667, 0.5026], ["Ga", 0.5, 0.5, 0.5026], ["Ga", 0.6667, 0.8333, 0.5026], ["Ga", 0.5, 0.0, 0.5026], ["Ga", 0.6667, 0.3333, 0.5026], ["Ga", 0.8333, 0.6667, 0.5026], ["Ga", 0.8333, 0.1667, 0.5026], ["N", 0.1667, 0.6667, 0.4885], ["N", 0.3333, 1.0, 0.4885], ["N", 0.1667, 0.1667, 0.4885], ["N", 0.3333, 0.5, 0.4885], ["N", 0.5, 0.8333, 0.4885], ["N", 0.5, 0.3333, 0.4885], ["N", 0.6667, 0.6667, 0.4885], ["N", 0.8333, 1.0, 0.4885], ["N", 0.6667, 0.1667, 0.4885], ["N", 0.8333, 0.5, 0.4885], ["N", 0.0, 0.8333, 0.4885], ["N", 1.0, 0.3333, 0.4885], ["Ga", 0.1667, 0.6667, 0.4455], ["Ga", 0.3333, 1.0, 0.4455], ["Ga", 0.1667, 0.1667, 0.4455], ["Ga", 0.3333, 0.5, 0.4455], ["Ga", 0.5, 0.8333, 0.4455], ["Ga", 0.5, 0.3333, 0.4455], ["Ga", 0.6667, 0.6667, 0.4455], ["Ga", 0.8333, 1.0, 0.4455], ["Ga", 0.6667, 0.1667, 0.4455], ["Ga", 0.8333, 0.5, 0.4455], ["Ga", 0.0, 0.8333, 0.4455], ["Ga", 1.0, 0.3333, 0.4455], ["N", 0.0, 0.5, 0.4314], ["N", 0.1667, 0.8333, 0.4314], ["N", 0.0, 0.0, 0.4314], ["N", 0.1667, 0.3333, 0.4314], ["N", 0.3333, 0.6667, 0.4314], ["N", 0.3333, 0.1667, 0.4314], ["N", 0.5, 0.5, 0.4314], ["N", 0.6667, 0.8333, 0.4314], ["N", 0.5, 0.0, 0.4314], ["N", 0.6667, 0.3333, 0.4314], ["N", 0.8333, 0.6667, 0.4314], ["N", 0.8333, 0.1667, 0.4314], ["Ga", 0.0, 0.5, 0.3884], ["Ga", 0.1667, 0.8333, 0.3884], ["Ga", 0.0, 0.0, 0.3884], ["Ga", 0.1667, 0.3333, 0.3884], ["Ga", 0.3333, 0.6667, 0.3884], ["Ga", 0.3333, 0.1667, 0.3884], ["Ga", 0.5, 0.5, 0.3884], ["Ga", 0.6667, 0.8333, 0.3884], ["Ga", 0.5, 0.0, 0.3884], ["Ga", 0.6667, 0.3333, 0.3884], ["Ga", 0.8333, 0.6667, 0.3884], ["Ga", 0.8333, 0.1667, 0.3884], ["N", 0.1667, 0.6667, 0.3743], ["N", 0.3333, 1.0, 0.3743], ["N", 0.1667, 0.1667, 0.3743], ["N", 0.3333, 0.5, 0.3743], ["N", 0.5, 0.8333, 0.3743], ["N", 0.5, 0.3333, 0.3743], ["N", 0.6667, 0.6667, 0.3743], ["N", 0.8333, 1.0, 0.3743], ["N", 0.6667, 0.1667, 0.3743], ["N", 0.8333, 0.5, 0.3743], ["N", 0.0, 0.8333, 0.3743], ["N", 1.0, 0.3333, 0.3743], ["H", 0.3333, 1.0, 0.3519], ["H", 0.1667, 0.1667, 0.3519], ["H", 0.3333, 0.5, 0.3519], ["H", 0.5, 0.8333, 0.3519], ["H", 0.6667, 0.6667, 0.3519], ["H", 0.6667, 0.1667, 0.3519], ["H", 0.8333, 0.5, 0.3519], ["H", 0.0, 0.8333, 0.3519], ["H", 1.0, 0.3333, 0.3519], ["Ga", 0.0021, 0.4949, 0.001], ["Ga", 0.1667, 0.8385, 0.0003], ["Ga", 0.0052, 0.0079, 0.0011], ["Ga", 0.1645, 0.3343, 0.001], ["Ga", 0.3428, 0.6698, 0.9991], ["Ga", 0.338, 0.1737, 0.0005], ["Ga", 0.5005, 0.4953, 0.9999], ["Ga", 0.6659, 0.8318, 0.0012], ["Ga", 0.4987, 1.0, 0.9988], ["Ga", 0.6724, 0.336, 0.9978], ["Ga", 0.8422, 0.672, 0.0027], ["Ga", 0.8295, 0.1599, 0.9996], ["N", 0.1717, 0.6691, 0.0117], ["N", 0.3334, 0.0035, 0.0135], ["N", 0.1722, 0.1735, 0.0149], ["N", 0.3355, 0.5018, 0.0138], ["N", 0.5021, 0.8359, 0.0144], ["N", 0.5074, 0.3346, 0.0144], ["N", 0.6684, 0.6639, 0.0134], ["N", 0.8327, 0.9954, 0.0148], ["N", 0.665, 0.1668, 0.0134], ["N", 0.8387, 0.5018, 0.014], ["N", 0.0048, 0.8404, 0.0157], ["N", 0.9957, 0.3277, 0.0151], ["Ga", 0.1678, 0.6672, 0.0563], ["Ga", 0.3339, 0.001, 0.0567], ["Ga", 0.1676, 0.1677, 0.0574], ["Ga", 0.3336, 0.5003, 0.0569], ["Ga", 0.5003, 0.8343, 0.0571], ["Ga", 0.5016, 0.3334, 0.0569], ["Ga", 0.6665, 0.6661, 0.0569], ["Ga", 0.8333, 0.9996, 0.0573], ["Ga", 0.6662, 0.1669, 0.0563], ["Ga", 0.8332, 0.499, 0.057], ["Ga", 0.001, 0.8349, 0.0578], ["Ga", 0.9989, 0.3317, 0.0575], ["N", 0.0, 0.5, 0.0712], ["N", 0.1667, 0.8333, 0.0712], ["N", 0.0, 0.0, 0.0712], ["N", 0.1667, 0.3333, 0.0712], ["N", 0.3333, 0.6667, 0.0712], ["N", 0.3333, 0.1667, 0.0712], ["N", 0.5, 0.5, 0.0712], ["N", 0.6667, 0.8333, 0.0712], ["N", 0.5, 0.0, 0.0712], ["N", 0.6667, 0.3333, 0.0712], ["N", 0.8333, 0.6667, 0.0712], ["N", 0.8333, 0.1667, 0.0712], ["Ga", 0.0, 0.5, 0.1142], ["Ga", 0.1667, 0.8333, 0.1142], ["Ga", 0.0, 0.0, 0.1142], ["Ga", 0.1667, 0.3333, 0.1142], ["Ga", 0.3333, 0.6667, 0.1142], ["Ga", 0.3333, 0.1667, 0.1142], ["Ga", 0.5, 0.5, 0.1142], ["Ga", 0.6667, 0.8333, 0.1142], ["Ga", 0.5, 0.0, 0.1142], ["Ga", 0.6667, 0.3333, 0.1142], ["Ga", 0.8333, 0.6667, 0.1142], ["Ga", 0.8333, 0.1667, 0.1142], ["N", 0.1667, 0.6667, 0.1283], ["N", 0.3333, 1.0, 0.1283], ["N", 0.1667, 0.1667, 0.1283], ["N", 0.3333, 0.5, 0.1283], ["N", 0.5, 0.8333, 0.1283], ["N", 0.5, 0.3333, 0.1283], ["N", 0.6667, 0.6667, 0.1283], ["N", 0.8333, 1.0, 0.1283], ["N", 0.6667, 0.1667, 0.1283], ["N", 0.8333, 0.5, 0.1283], ["N", 0.0, 0.8333, 0.1283], ["N", 1.0, 0.3333, 0.1283], ["Ga", 0.1667, 0.6667, 0.1713], ["Ga", 0.3333, 1.0, 0.1713], ["Ga", 0.1667, 0.1667, 0.1713], ["Ga", 0.3333, 0.5, 0.1713], ["Ga", 0.5, 0.8333, 0.1713], ["Ga", 0.5, 0.3333, 0.1713], ["Ga", 0.6667, 0.6667, 0.1713], ["Ga", 0.8333, 1.0, 0.1713], ["Ga", 0.6667, 0.1667, 0.1713], ["Ga", 0.8333, 0.5, 0.1713], ["Ga", 0.0, 0.8333, 0.1713], ["Ga", 1.0, 0.3333, 0.1713], ["N", 0.0, 0.5, 0.1854], ["N", 0.1667, 0.8333, 0.1854], ["N", 0.0, 0.0, 0.1854], ["N", 0.1667, 0.3333, 0.1854], ["N", 0.3333, 0.6667, 0.1854], ["N", 0.3333, 0.1667, 0.1854], ["N", 0.5, 0.5, 0.1854], ["N", 0.6667, 0.8333, 0.1854], ["N", 0.5, 0.0, 0.1854], ["N", 0.6667, 0.3333, 0.1854], ["N", 0.8333, 0.6667, 0.1854], ["N", 0.8333, 0.1667, 0.1854], ["Ga", 0.0, 0.5, 0.2284], ["Ga", 0.1667, 0.8333, 0.2284], ["Ga", 0.0, 0.0, 0.2284], ["Ga", 0.1667, 0.3333, 0.2284], ["Ga", 0.3333, 0.6667, 0.2284], ["Ga", 0.3333, 0.1667, 0.2284], ["Ga", 0.5, 0.5, 0.2284], ["Ga", 0.6667, 0.8333, 0.2284], ["Ga", 0.5, 0.0, 0.2284], ["Ga", 0.6667, 0.3333, 0.2284], ["Ga", 0.8333, 0.6667, 0.2284], ["Ga", 0.8333, 0.1667, 0.2284], ["N", 0.1667, 0.6667, 0.2424], ["N", 0.3333, 1.0, 0.2424], ["N", 0.1667, 0.1667, 0.2424], ["N", 0.3333, 0.5, 0.2424], ["N", 0.5, 0.8333, 0.2424], ["N", 0.5, 0.3333, 0.2424], ["N", 0.6667, 0.6667, 0.2424], ["N", 0.8333, 1.0, 0.2424], ["N", 0.6667, 0.1667, 0.2424], ["N", 0.8333, 0.5, 0.2424], ["N", 0.0, 0.8333, 0.2424], ["N", 1.0, 0.3333, 0.2424], ["H", 0.3333, 1.0, 0.2649], ["H", 0.1667, 0.1667, 0.2649], ["H", 0.3333, 0.5, 0.2649], ["H", 0.5, 0.8333, 0.2649], ["H", 0.6667, 0.6667, 0.2649], ["H", 0.6667, 0.1667, 0.2649], ["H", 0.8333, 0.5, 0.2649], ["H", 0.0, 0.8333, 0.2649], ["H", 1.0, 0.3333, 0.2649], ["O", 0.8075, 0.7095, 0.8373], ["O", 0.7124, 0.3304, 0.7726], ["O", 0.2482, 0.9623, 0.9015], ["B", 0.6087, 0.7176, 0.8924], ["O", 0.8992, 0.6944, 0.9632], ["Dy", 0.8701, 0.3464, 0.6919], ["O", 0.147, 0.3511, 0.961], ["O", 0.8842, 0.5602, 0.698], ["O", 0.8262, 0.6358, 0.6542], ["O", 0.7383, 0.4281, 0.8194], ["B", 0.5176, 0.9398, 0.6857], ["O", 0.337, 0.3315, 0.9188], ["O", 0.3416, 0.2116, 0.9602], ["O", 0.0897, 0.6446, 0.9162], ["O", 0.0673, 0.1128, 0.7431], ["B", 0.6493, 0.3144, 0.8362], ["O", 0.0007, 0.4621, 0.8493], ["O", 0.6428, 0.9669, 0.6984], ["O", 0.5367, 0.6365, 0.8688], ["O", 0.4814, 0.0238, 0.8988], ["O", 0.6968, 0.2919, 0.8617], ["O", 0.1527, 0.3699, 0.8544], ["O", 0.4755, 0.5045, 0.6565], ["B", 0.4293, 0.2499, 0.8528], ["O", 0.7992, 0.1159, 0.9611], ["O", 0.0151, 0.0889, 0.8959], ["O", 0.0115, 0.99, 0.6546], ["Dy", 0.3332, 0.4743, 0.886], ["B", 0.1676, 0.2506, 0.7384], ["Dy", 0.9516, 0.6391, 0.837], ["B", 0.0692, 0.4039, 0.8362], ["Dy", 0.6491, 0.6115, 0.6852], ["O", 0.9788, 0.5303, 0.6554], ["Dy", 0.4923, 0.2174, 0.6924], ["O", 0.3959, 0.3504, 0.8501], ["B", 0.1542, 0.5769, 0.9064], ["O", 0.7628, 0.0729, 0.9051], ["O", 0.1494, 0.8559, 0.9589], ["Dy", 0.9565, 0.1758, 0.7764], ["Dy", 0.8339, 0.9616, 0.9317], ["O", 0.473, 0.9843, 0.9589], ["Dy", 0.9405, 0.2363, 0.8845], ["O", 0.8229, 0.3406, 0.9047], ["O", 0.9143, 0.8219, 0.7646], ["Dy", 0.1034, 0.5483, 0.755], ["Dy", 0.1434, 0.9409, 0.7418], ["B", 0.0874, 0.4151, 0.9476], ["B", 0.3794, 0.0492, 0.8907], ["B", 0.7634, 0.034, 0.827], ["O", 0.348, 0.174, 0.6588], ["Dy", 0.2927, 0.4815, 0.6838], ["O", 0.1307, 0.8511, 0.6573], ["O", 0.2879, 0.6459, 0.6575], ["O", 0.8735, 0.1138, 0.8444], ["B", 0.1285, 0.9899, 0.8117], ["O", 0.701, 0.3507, 0.9576], ["O", 0.1769, 0.3409, 0.7615], ["B", 0.4058, 0.6294, 0.7851], ["O", 0.7492, 0.7944, 0.7235], ["O", 0.0582, 0.3614, 0.8075], ["O", 0.0301, 0.9009, 0.699], ["B", 0.6602, 0.0219, 0.7791], ["O", 0.9288, 0.5433, 0.7884], ["O", 0.0183, 0.0299, 0.9616], ["B", 0.8, 0.4358, 0.7919], ["O", 0.082, 0.0887, 0.8133], ["O", 0.6407, 0.7963, 0.96], ["O", 0.2781, 0.646, 0.8929], ["B", 0.7883, 0.3939, 0.8809], ["B", 0.063, 0.9167, 0.6699], ["B", 0.8906, 0.574, 0.6685], ["O", 0.3279, 0.66, 0.7671], ["O", 0.5157, 0.6792, 0.917], ["Dy", 0.2536, 0.3277, 0.8111], ["O", 0.7088, 0.8932, 0.828], ["Dy", 0.913, 0.9294, 0.8556], ["O", 0.4007, 0.8553, 0.7025], ["O", 0.7309, 0.101, 0.8048], ["O", 0.5295, 0.9886, 0.7726], ["Dy", 0.3169, 0.8362, 0.9269], ["O", 0.5414, 0.6659, 0.7748], ["O", 0.742, 0.9925, 0.7613], ["O", 0.989, 0.216, 0.6965], ["O", 0.3706, 0.5642, 0.8118], ["O", 0.2237, 0.0037, 0.7904], ["O", 0.5685, 0.4247, 0.713], ["Dy", 0.4484, 0.4528, 0.7445], ["O", 0.6898, 0.2478, 0.7233], ["Dy", 0.867, 0.5286, 0.9311], ["O", 0.0087, 0.4671, 0.9599], ["Dy", 0.8465, 0.9778, 0.6887], ["O", 0.8261, 0.5302, 0.8807], ["B", 0.0117, 0.8075, 0.9482], ["O", 0.9837, 0.8462, 0.9226], ["O", 0.3915, 0.165, 0.8762], ["B", 0.514, 0.716, 0.9462], ["Dy", 0.5277, 0.8171, 0.7367], ["O", 0.6893, 0.3222, 0.6611], ["O", 0.1199, 0.5066, 0.7084], ["O", 0.8754, 0.176, 0.6539], ["O", 0.3617, 0.1006, 0.7338], ["B", 0.7661, 0.2965, 0.7476], ["B", 0.8293, 0.807, 0.745], ["O", 0.2658, 0.3089, 0.717], ["Dy", 0.6112, 0.6698, 0.8233], ["O", 0.4162, 0.3263, 0.7836], ["B", 0.0071, 0.2342, 0.6671], ["O", 0.4725, 0.6196, 0.7127], ["O", 0.7432, 0.8144, 0.8925], ["Dy", 0.4452, 0.1455, 0.7766], ["O", 0.5079, 0.005, 0.6609], ["O", 0.1425, 0.7439, 0.7369], ["O", 0.3856, 0.6872, 0.9576], ["O", 0.9004, 0.3191, 0.7491], ["O", 0.51, 0.2318, 0.8299], ["O", 0.1106, 0.4348, 0.9162], ["B", 0.3889, 0.3433, 0.9467], ["O", 0.4762, 0.4676, 0.9599], ["Dy", 0.6575, 0.1481, 0.9328], ["Dy", 0.1691, 0.0843, 0.9252], ["Dy", 0.1741, 0.7117, 0.6897], ["O", 0.0775, 0.885, 0.8326], ["O", 0.132, 0.3129, 0.6537], ["O", 0.709, 0.8184, 0.6583]]}, "definitions": "The barrier for holes is the channel's valence edge less the insulator's, and that for electrons is the insulator's conduction edge less the channel's. By our own rule, the glass's valence edge passes over one filled level for every 20 anions, which in oxides usually puts it 0.2 to 0.7 eV under the highest, and with nitrogen can put it further. Its conduction edge passes over up to as many empty levels that are spread over fewer than ten atoms.", "run_times": ["r²SCAN and HSE06 on the channel's crystal in our DFT code (4 atoms): 11 s on 16 vCPUs (Intel Xeon).", "melt, quench and vibrations of the glass with PET-MAD, 6 runs (110 atoms): 1,950 to 2,442 s each on 4 vCPUs (AMD EPYC).", "r²SCAN relaxation of the glass in our DFT code, 6 runs (110 atoms): 220 to 548 s each on 16 vCPUs (Intel Xeon).", "levels of the glass in our DFT code, once with HSE06 and twice with dielectric-dependent PBE0, 6 runs (110 atoms): 208 to 405 s each on 16 vCPUs (AMD EPYC, Intel Xeon).", "melt and quench of the insulator on the channel with PET-MAD, 10 runs (292 atoms): 852 to 3,991 s each on 16 vCPUs (AMD EPYC, Intel Xeon).", "r²SCAN relaxation of the stack in our DFT code, 10 runs (382 atoms): 375 to 1,907 s each on 16 vCPUs (AMD EPYC, Intel Xeon)."]}